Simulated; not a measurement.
{"formula": "Cu2ZnGeS4", "space_group": "Pmn2_1", "property": "point defect", "of": {"defect": "interstitial H"}, "method": {"name": "r²SCAN supercell at one k-point, searched from several starting structures in PBEsol, corrected for its size, and set against HSE06's band edges", "program": "VASP 6.6.1, with our DFT code for the band edges and the permittivity, and pydefect 0.10.1 for the correction", "known_error": "This sort of defect wasn't checked systematically, but donors' levels deeper than 0.1 eV were 0.4 eV from measured ones on average, and anion vacancies' 0.6 eV; formation energies were 0.5 eV off for Schottky and Frenkel pairs, nearly all in halides, and a like calculation of neutral oxygen vacancies was 0.8 eV off."}, "notes": ["Charges from +1 to −1 were calculated, in a supercell of 64 atoms whose images lie 11.6 Å apart. There, at one mean-value k-point, away from Γ, VASP relaxed twelve defect structures with PBEsol, and then, with r²SCAN, the best at each charge that the defect held. A relaxation stops, often at its first step in the second functional, once it is predicted to gain under 4 meV more in the first or 8 meV in the second, and that gain is counted. One that runs out of steps may have up to 50 meV left. The size correction (after Kumagai and Oba) uses a static permittivity of 9.3 to 10.2 by axis.", "H₂ is taken as no richer than at 1000 K and 1 bar, and all else is at 0 K. Steam and hydrogen's other gaseous compounds are counted only as solids at 0 K, so in a crystal that hydrogen reduces easily the true formation energy is higher.", "Only its likeliest places were calculated, so a lower one may have been missed. Only the nearest neighbours are listed, so longer bonds may be left out.", "The remaining notes are on the crystal's structure and ground state.", "A real form can lie above another if it is made at high pressure or temperature. DFT can also misrank two forms, as r²SCAN puts rutile above anatase, and hcp Co above bcc.", "r²SCAN puts Cu's and Ag's filled d levels too high, so such a compound's gap is typically 0.6 to 1.1 eV too narrow, and can close."], "caution": "Some of these results are doubtful; see the notes after them.", "values": {"host_band_gap_eV": 1.77, "stable_charges": [1, -1], "transition_levels": [{"charges": "+1/-1", "above_valence_band_eV": 1.08, "below_conduction_band_eV": 0.69}], "formation_energy_with_fermi_level_at_valence_band_top_eV": {"+1": 1.03, "0": 2.47, "-1": 3.19}, "formation_energy_with_fermi_level_in_mid_gap_eV": 1.91, "growth_for_these_energies": {"favours_the_defect": "most", "chemical_potentials_from_elements_at_0_K_eV": {"H": -0.71}, "in_equilibrium_with": ["H₂ gas at 1000 K and 1 bar"]}}, "structure": {"cell": {"a": 7.414, "b": 6.482, "c": 6.17}, "sites": [["Cu", "4b", 0.2492, 0.17, 0], ["Zn", "2a", 0, 0.3437, 0.4924], ["Ge", "2a", 0, 0.6672, 0.9924], ["S", "2a", 0, 0.341, 0.8723], ["S", "2a", 0, 0.678, 0.3571], ["S", "4b", 0.2441, 0.8379, 0.8686]], "relaxed_in": "r²SCAN", "starting_structure": "a calculated one from the Materials Project"}, "ground_state": {"method": "r²SCAN", "program": "our DFT code", "energy_above_hull_meV_per_atom": 6, "magnetic_order": "none"}, "notes_on_the_results": {"notes": ["Aligned by the mean electrostatic potential, HSE06's valence-band top lies 0.67 eV below r²SCAN's, and its conduction-band bottom 0.17 eV above r²SCAN's, whose gap is 0.93 eV with the supercell's settings. Unless it is said below, a deep level stays put while those edges move, so its depth changes by that edge's shift.", "The level (+1/−1) takes more than one electron at once (negative U), and there the charge 0 lies 0.37 eV higher.", "At a charge of +1, it has 1 S at 1.39 Å, and one Cu atom has moved 0.7 Å away from it. At a charge of −1, it has 1 S at 1.38 Å, and one S atom has moved 0.8 Å towards it.", "The following capture's numbers are only for information, and aren't settled, since its level may in truth be shallow. At a charge of 0 the defect can capture an electron from the conduction-band bottom, which frees 1.06 eV. The atoms then rearrange, by 10.5 amu^½ Å in mass-weighted distance, and give 1.20 eV to phonons, which is more than that, so it gives off no light. Of that relaxation, 0.02 eV is the correction for the cell's size, mostly for the ions' polarisation beyond it. The motion and its forces are only those within the cell. An atom moves by 1.5 Å or more, so that distance is too long if a like site lies nearer. By the forces that set off that motion, the phonons' mean energy is 17 meV, and so the Huang–Rhys factor is 71. The two states' parabolas cross 0.00 eV up, which is the classical barrier to capture without light. Any error in HSE06's gap passes into these energies. This capture is at the level (0/−1), 0.71 eV above the valence-band top and 1.06 eV below the conduction-band bottom. That isn't among the levels above, since the state at a charge of 0 misses being stable by 0.37 eV where it comes nearest. In that state, with one unpaired electron and 77% of the atoms' spin on one Ge and four S, it has 1 S at 1.38 Å.", "These further numbers aren't settled. At a charge of 0 the search for a trapped electron found one that is bound by 0.45 eV, but only 23% of it lies on its leading atom. The distortion that traps the electron costs 0.41 eV, so that its light would peak at 0.91 eV.", "H is bonded at −1 as it is at +1, so it isn't a hydride there, and the two electrons are on the host.", "The remaining notes are on the crystal's structure and ground state.", "The crystal lies 6 meV per atom above another structure of this formula, one from our own calculations in space group I-4."]}, "run_times": {"this_property": ["Our DFT code, r²SCAN single point (16 atoms, 36 k-points): 16 s on 4 vCPUs (AMD EPYC).", "Our DFT code, HSE06 single point with band energies (16 atoms, 54 k-points, bands at 1 k-point): 2.0 min on 16 vCPUs (AMD EPYC).", "Our DFT code, r²SCAN single point with band energies (16 atoms, 64 k-points, bands at 4 k-points): 22 s on 4 vCPUs (AMD EPYC).", "Our DFT code, r²SCAN DFPT Γ-point phonons, permittivity and Born charges with their ground state (16 atoms, 96 k-points, 294-point k-mesh for the density and further k-points of its own for the field's response): 3.4 min on 16 vCPUs (AMD EPYC).", "pydefect, finite-size charge corrections, 18 runs: 2 to 3 s each on 4 vCPUs, summing to 43 s.", "Its runs, timed or not, include those on the perfect crystal, and any on an element, but not those behind its hull of competing phases."]}}